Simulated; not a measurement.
{"material": "ZrNi₃ on BP(001)", "family": "metallic compounds on III–V and II–VI semiconductors", "design": {"semiconductor": "BP", "face": "(001)", "contact": "ZrNi3"}, "name": "ZrNi₃ on BP(001)", "semiconductor": "BP", "semiconductor_face": "(001)", "contact": "ZrNi3", "contact_structure": "relaxed from COD 1523228", "contact_space_group": "P6_3/mmc", "spin": "none, so any magnetic order is left out", "terminating_element": null, "segregated_element": null, "method": "Periodic cells of alternating semiconductor and contact, each with two interfaces and its own orientation of the contact, which takes the strain. The learned potential PET-MAD chose each cell's endings and arrangement. Our DFT code then relaxed all but the semiconductor's middle in r²SCAN (PAW, 480 eV). A barrier joins r²SCAN's Fermi level to the bulk's HSE06 band edges through the electrostatic potential in that middle, with spin–orbit coupling in the valence edge. It and the interface energy are means of the cell's two interfaces. The interface energy is against the bulk semiconductor and the strained contact, whose strain energy is the learned potential's, at the chemical potentials given, which are in the middle of any range that is left free, and against the pure element for any added atoms. That with no reservoir has each cell at the potentials that favour it least, of those that the two crystals allow. A relaxation has settled once its forces are under 0.12 eV/Å and the next step promises under 0.03 eV, or once they are under 0.35 eV/Å and two steps have gained under 0.03 eV.", "check_against_measurements": {"summary": "This method failed its comparison with measurements on such contacts. Against 47 published barriers of cleanly laid contacts on III–V crystals, nearly all pure metals and two on an antimony-covered face, it was 0.30 eV off (root mean square), and 0.19 eV too low on average. The difference between two contacts on one crystal was 0.22 eV off, which is worse than the 0.17 eV of predicting none, though the difference between two semiconductors under one metal did beat that. These compounds, the ordered alloys and interface energies are unchecked. So these values are this method's, and aren't known to be a real contact's.", "properties": {}}, "notes": ["with one cell, the barrier is that of the arrangement found, and another search could give a different one", "every interface is clean and at 0 K; the search lets the outer 3 to 4 Å of each crystal mix, which for a reactive metal can take up most or all of the contact, as that may be only 11 Å thick", "the search is short and can miss the lowest arrangement, and the barriers have no image lowering or band bending", "the k-mesh is shifted to leave out the zone's centre, so states at a band's very edge aren't sampled; a negative barrier means that the Fermi level lies in the band, and its size is rough", "VASP supplied the band edges' small steps from the k-mesh to the true extrema, and the spin–orbit shift"], "caution": "Some of these results are doubtful; see the notes after them.", "electron_barrier_eV": 1.19, "hole_barrier_eV": 0.76, "hse06_band_gap_eV": 1.95, "interface_energy_J_per_m2": 0.94, "interface_energy_with_no_reservoir_J_per_m2": 1.32, "values_are": "means over the cells", "cells_without_a_result": 0, "barrier_standard_error_eV": 0.14, "barrier_standard_error_is": "from the 0.14 eV by which such a contact's cells usually scatter", "chemical_potentials_against_the_elements_eV": {"B": -0.48, "P": -0.48, "Zr": -0.89, "Ni": -0.3}, "cells": [{"contact_face": "(10-10)", "contact_strains_percent": [5.7, 0.8], "area_angstrom2": 71.9, "formula": "B63Ni54P70Zr18", "electron_barrier_eV": 1.19, "hole_barrier_eV": 0.76, "interface_energy_J_per_m2": 0.94, "rough_electron_barriers_at_the_semiconductors_upper_and_lower_faces_from_the_field_in_its_middle_eV": [1.12, 1.25], "k_mesh": [4, 4, 1], "largest_force_eV_per_angstrom": 0.025, "relaxation_settled": true, "thickest_mixed_layer_angstrom": 0.0, "contact_atoms": 72, "contact_atoms_over_3.6_angstrom_from_the_semiconductors": 48, "structure_from_the_learned_potential": {"lattice_angstrom": [[3.205, 6.409, 0.0], [-9.614, 3.205, 0.0], [-4.067, 0.738, 35.389]], "species": ["Ni", "Ni", "Ni", "Ni", "Ni", "Ni", "Zr", "Zr", "Zr", "Ni", "Ni", "Ni", "Ni", "Ni", "Zr", "Zr", "Zr", "Ni", "Ni", "Ni", "Ni", "Ni", "Ni", "Ni", "P", "P", "P", "P", "P", "P", "P", "B", "B", "B", "B", "B", "B", "B", "P", "P", "P", "P", "P", "P", "P", "B", "B", "B", "B", "B", "B", "B", "P", "P", "P", "P", "P", "P", "P", "B", "B", "B", "B", "B", "B", "B", "P", "P", "P", "P", "P", "P", "P", "B", "B", "B", "B", "B", "B", "B", "P", "P", "P", "P", "P", "P", "P", "B", "B", "B", "B", "B", "B", "B", "P", "P", "P", "P", "P", "P", "P", "B", "B", "B", "B", "B", "B", "B", "P", "P", "P", "P", "P", "P", "P", "B", "B", "B", "B", "B", "B", "B", "P", "P", "P", "P", "P", "P", "P", "B", "B", "B", "B", "B", "B", "B", "P", "P", "P", "P", "P", "P", "P", "B", "B", "B", "B", "B", "B", "B", "P", "P", "P", "P", "P", "P", "P", "Ni", "Ni", "Ni", "Ni", "Ni", "Ni", "Ni", "Ni", "Ni", "Zr", "Zr", "Zr", "Ni", "Zr", "Zr", "Ni", "Zr", "Ni", "Ni", "Ni", "Ni", "Ni", "Ni", "Ni", "Ni", "Ni", "Ni", "Ni", "Ni", "Ni", "Ni", "Ni", "Ni", "Zr", "Zr", "Zr", "Zr", "Zr", "Zr", "Ni", "Ni", "Ni", "Ni", "Ni", "Ni", "Ni", "Ni", "Ni"], "cartesian_positions_angstrom": [[-0.84, 7.325, -14.745], [-5.57, 8.706, -14.746], [-5.124, 6.263, -14.717], [-4.489, 3.357, -14.714], [0.248, 1.966, -14.714], [-0.246, 4.436, -14.715], [1.602, 6.411, -14.02], [-2.703, 5.35, -13.976], [-6.906, 4.268, -13.971], [-7.505, 6.934, -14.046], [-2.104, 2.682, -14.046], [-3.204, 8.013, -13.995], [-9.036, 3.637, -12.441], [-0.572, 5.976, -12.436], [-4.15, 2.118, -12.44], [-5.454, 7.496, -12.441], [0.007, 3.204, -12.431], [-4.803, 4.806, -12.114], [-3.022, 6.777, -11.768], [-6.581, 2.83, -11.76], [-1.733, 1.351, -11.727], [1.743, 5.059, -11.727], [-2.246, 4.411, -11.547], [-7.359, 5.193, -11.536], [-8.1, 3.434, -10.315], [-1.513, 6.175, -10.311], [-4.768, 6.039, -10.227], [-4.84, 3.578, -10.227], [1.621, 3.486, -10.16], [-1.615, 2.926, -10.158], [1.603, 6.41, -10.097], [-6.46, 3.27, -9.132], [-3.151, 6.344, -9.13], [0.004, 3.206, -9.057], [-6.385, 6.422, -9.067], [-3.223, 3.194, -9.067], [-0.015, 6.37, -9.045], [0.018, 0.039, -9.047], [-3.202, 8.012, -8.044], [-3.263, 1.588, -7.946], [-6.347, 8.027, -7.946], [-6.446, 4.823, -7.923], [-3.164, 4.792, -7.922], [-0.018, 4.792, -7.905], [0.022, 1.618, -7.907], [-4.767, 8.017, -6.822], [-1.638, 8.007, -6.821], [1.625, 4.799, -6.816], [-1.621, 1.61, -6.817], [-4.805, 4.807, -6.819], [-8.01, 4.817, -6.767], [-1.6, 4.798, -6.766], [-1.608, 3.197, -5.657], [-1.613, 6.414, -5.667], [-8.003, 6.417, -5.657], [1.604, 6.41, -5.683], [-4.816, 3.202, -5.681], [-4.796, 6.412, -5.682], [-7.998, 3.201, -5.667], [0.003, -0.002, -4.54], [0.001, 3.205, -4.529], [-6.406, 3.206, -4.53], [-6.399, 6.413, -4.534], [-0.0, 6.412, -4.539], [-3.213, 3.201, -4.534], [-3.206, 6.409, -4.53], [0.0, 1.602, -3.399], [0.0, 4.807, -3.399], [-6.409, 4.807, -3.399], [-6.409, 8.012, -3.399], [-3.205, 1.602, -3.399], [-3.205, 4.807, -3.399], [-3.205, 8.012, -3.399], [-4.807, 8.012, -2.266], [-8.012, 4.807, -2.266], [-4.807, 1.602, -2.266], [-4.807, 4.807, -2.266], [1.602, 4.807, -2.266], [-1.602, 1.602, -2.266], [-1.602, 4.807, -2.266], [-8.012, 3.205, -1.133], [-8.012, 6.409, -1.133], [-4.807, 3.205, -1.133], [-4.807, 6.409, -1.133], [1.602, 6.409, -1.133], [-1.602, 3.205, -1.133], [-1.602, 6.409, -1.133], [-3.205, 6.409, 0.0], [-6.409, 3.205, 0.0], [0.0, 6.409, 0.0], [-3.205, 3.205, 0.0], [-6.409, 6.409, 0.0], [-9.614, 3.205, 0.0], [0.0, 3.205, 0.0], [-3.205, 8.012, 1.133], [-6.409, 4.807, 1.133], [-3.205, 1.602, 1.133], [-3.205, 4.807, 1.133], [-6.409, 8.012, 1.133], [0.0, 1.602, 1.133], [0.0, 4.807, 1.133], [-1.602, 4.807, 2.266], [-4.807, 1.602, 2.266], [1.602, 4.807, 2.266], [-1.602, 1.602, 2.266], [-4.807, 4.807, 2.266], [-4.807, 8.012, 2.266], [-8.012, 4.807, 2.266], [-1.602, 6.409, 3.399], [-4.807, 3.205, 3.399], [1.602, 6.409, 3.399], [-1.602, 3.205, 3.399], [-4.807, 6.409, 3.399], [-8.012, 3.205, 3.399], [1.602, 3.205, 3.399], [-0.002, 3.193, 4.529], [0.001, 6.406, 4.52], [-6.406, 6.404, 4.541], [-9.607, 3.19, 4.537], [-3.206, 3.218, 4.531], [-3.209, 6.422, 4.533], [-6.414, 3.212, 4.548], [0.007, 4.8, 5.65], [-3.211, 1.602, 5.642], [-6.4, 7.995, 5.684], [0.009, 1.584, 5.667], [-3.217, 4.831, 5.669], [-3.217, 8.017, 5.683], [-6.41, 4.815, 5.699], [-1.612, 1.562, 6.76], [-1.598, 4.84, 6.763], [-4.801, 1.638, 6.781], [1.602, 4.761, 6.792], [-8.019, 4.806, 6.839], [-4.803, 4.833, 6.844], [-4.809, 8.004, 6.852], [-1.605, 3.197, 7.812], [-1.595, 6.468, 7.905], [1.58, 6.339, 7.906], [-4.79, 3.218, 7.952], [-8.014, 3.205, 7.972], [1.59, 3.201, 8.003], [-4.813, 6.416, 8.045], [-3.132, 3.198, 8.997], [-0.085, 3.202, 9.014], [3.153, 6.384, 9.046], [-0.014, 6.39, 9.057], [-6.386, 3.217, 9.088], [-3.134, 6.448, 9.102], [-6.451, 6.407, 9.218], [-0.272, 1.603, 10.099], [-2.829, 1.587, 10.117], [-2.863, 4.777, 10.128], [-0.515, 4.777, 10.151], [-3.114, 8.088, 10.263], [-6.452, 8.077, 10.313], [-6.404, 4.713, 10.361], [-4.432, 4.955, 11.63], [-8.403, 4.442, 11.678], [-0.014, 6.294, 11.719], [-4.093, 2.356, 11.697], [-4.812, 8.125, 11.694], [0.46, 3.727, 11.823], [-1.98, 4.466, 12.217], [2.398, 5.542, 12.324], [-6.238, 3.409, 12.47], [-1.419, 1.797, 12.52], [-6.65, 6.206, 12.543], [-2.543, 6.995, 12.561], [0.768, 2.368, 14.052], [-4.064, 3.919, 13.986], [0.214, 5.021, 13.998], [-3.567, 1.243, 14.071], [-8.347, 2.915, 14.004], [-4.608, 6.622, 14.132], [-5.916, 1.966, 14.769], [-1.164, 0.571, 14.76], [-1.632, 3.045, 14.762], [-6.497, 4.871, 14.788], [-6.968, 7.336, 14.821], [-2.239, 5.887, 14.824], [-8.64, 4.331, 16.174], [-4.371, 5.369, 16.197], [-0.094, 6.446, 16.187], [-4.835, 7.864, 16.201], [-3.772, 2.497, 16.169], [0.504, 3.577, 16.184], [-1.395, 1.808, 16.869], [-6.738, 6.086, 16.903], [-2.466, 7.153, 16.892], [2.343, 5.559, 16.97], [-6.202, 3.415, 16.953], [-1.934, 4.464, 16.961], [0.737, 2.342, 18.483], [-4.602, 6.616, 18.481], [-3.526, 1.272, 18.471], [-8.338, 2.885, 18.548], [-4.068, 3.941, 18.557], [0.207, 5.009, 18.544], [-1.698, 3.234, 19.248], [-7.047, 7.522, 19.263], [-5.963, 2.192, 19.236], [-1.086, 0.365, 19.266], [-6.436, 4.65, 19.245], [-2.167, 5.694, 19.237]]}, "structure_relaxed_in_r2scan": {"lattice_angstrom": [[3.205, 6.409, 0.0], [-9.614, 3.205, 0.0], [-4.07, 0.74, 35.343]], "species": ["Ni", "Ni", "Ni", "Ni", "Ni", "Ni", "Zr", "Zr", "Zr", "Ni", "Ni", "Ni", "Ni", "Ni", "Zr", "Zr", "Zr", "Ni", "Ni", "Ni", "Ni", "Ni", "Ni", "Ni", "P", "P", "P", "P", "P", "P", "P", "B", "B", "B", "B", "B", "B", "B", "P", "P", "P", "P", "P", "P", "P", "B", "B", "B", "B", "B", "B", "B", "P", "P", "P", "P", "P", "P", "P", "B", "B", "B", "B", "B", "B", "B", "P", "P", "P", "P", "P", "P", "P", "B", "B", "B", "B", "B", "B", "B", "P", "P", "P", "P", "P", "P", "P", "B", "B", "B", "B", "B", "B", "B", "P", "P", "P", "P", "P", "P", "P", "B", "B", "B", "B", "B", "B", "B", "P", "P", "P", "P", "P", "P", "P", "B", "B", "B", "B", "B", "B", "B", "P", "P", "P", "P", "P", "P", "P", "B", "B", "B", "B", "B", "B", "B", "P", "P", "P", "P", "P", "P", "P", "B", "B", "B", "B", "B", "B", "B", "P", "P", "P", "P", "P", "P", "P", "Ni", "Ni", "Ni", "Ni", "Ni", "Ni", "Ni", "Ni", "Ni", "Zr", "Zr", "Zr", "Ni", "Zr", "Zr", "Ni", "Zr", "Ni", "Ni", "Ni", "Ni", "Ni", "Ni", "Ni", "Ni", "Ni", "Ni", "Ni", "Ni", "Ni", "Ni", "Ni", "Ni", "Zr", "Zr", "Zr", "Zr", "Zr", "Zr", "Ni", "Ni", "Ni", "Ni", "Ni", "Ni", "Ni", "Ni", "Ni"], "cartesian_positions_angstrom": [[-0.842, 7.322, -14.782], [-5.559, 8.705, -14.782], [-5.13, 6.264, -14.742], [-4.477, 3.353, -14.742], [0.257, 1.961, -14.706], [-0.25, 4.446, -14.707], [1.606, 6.41, -14.066], [-2.724, 5.357, -13.992], [-6.882, 4.258, -13.986], [-7.51, 6.934, -14.059], [-2.097, 2.68, -14.062], [-3.2, 8.013, -14.062], [-9.036, 3.644, -12.488], [-0.571, 5.97, -12.493], [-4.14, 2.106, -12.455], [-5.464, 7.51, -12.456], [0.002, 3.204, -12.444], [-4.804, 4.808, -11.94], [-2.976, 6.807, -11.881], [-6.628, 2.808, -11.877], [-1.712, 1.313, -11.726], [1.717, 5.095, -11.726], [-2.235, 4.505, -11.506], [-7.373, 5.11, -11.503], [-8.053, 3.371, -10.291], [-1.561, 6.242, -10.29], [-4.789, 6.281, -10.24], [-4.824, 3.335, -10.239], [1.63, 3.462, -10.177], [-1.63, 2.948, -10.178], [1.602, 6.408, -10.075], [-6.439, 3.245, -9.113], [-3.175, 6.369, -9.112], [-0.0, 3.204, -9.084], [-6.384, 6.438, -9.058], [-3.23, 3.176, -9.058], [-0.035, 6.378, -9.051], [0.035, 0.031, -9.051], [-3.204, 8.011, -7.99], [-3.252, 1.582, -7.926], [-6.361, 8.032, -7.926], [-6.426, 4.824, -7.935], [-3.188, 4.79, -7.935], [-0.026, 4.788, -7.921], [0.025, 1.621, -7.921], [-4.779, 8.017, -6.802], [-1.63, 8.006, -6.802], [1.612, 4.804, -6.816], [-1.612, 1.605, -6.816], [-4.807, 4.807, -6.814], [-8.003, 4.815, -6.78], [-1.611, 4.798, -6.78], [-1.609, 3.197, -5.662], [-1.612, 6.408, -5.663], [-8.005, 6.416, -5.662], [1.602, 6.409, -5.679], [-4.814, 3.205, -5.673], [-4.799, 6.409, -5.673], [-8.001, 3.206, -5.663], [0.001, -0.002, -4.537], [-0.0, 3.205, -4.533], [-6.407, 3.207, -4.529], [-6.403, 6.412, -4.533], [-0.001, 6.411, -4.537], [-3.211, 3.202, -4.533], [-3.207, 6.407, -4.529], [0.0, 1.602, -3.399], [0.0, 4.807, -3.399], [-6.409, 4.807, -3.399], [-6.409, 8.012, -3.399], [-3.205, 1.602, -3.399], [-3.205, 4.807, -3.399], [-3.205, 8.012, -3.399], [-4.807, 8.012, -2.266], [-8.012, 4.807, -2.266], [-4.807, 1.602, -2.266], [-4.807, 4.807, -2.266], [1.602, 4.807, -2.266], [-1.602, 1.602, -2.266], [-1.602, 4.807, -2.266], [-8.012, 3.205, -1.133], [-8.012, 6.409, -1.133], [-4.807, 3.205, -1.133], [-4.807, 6.409, -1.133], [1.602, 6.409, -1.133], [-1.602, 3.205, -1.133], [-1.602, 6.409, -1.133], [-3.205, 6.409, 0.0], [-6.409, 3.205, 0.0], [0.0, 6.409, 0.0], [-3.205, 3.205, 0.0], [-6.409, 6.409, 0.0], [-9.614, 3.205, 0.0], [0.0, 3.205, 0.0], [-3.205, 8.012, 1.133], [-6.409, 4.807, 1.133], [-3.205, 1.602, 1.133], [-3.205, 4.807, 1.133], [-6.409, 8.012, 1.133], [0.0, 1.602, 1.133], [0.0, 4.807, 1.133], [-1.602, 4.807, 2.266], [-4.807, 1.602, 2.266], [1.602, 4.807, 2.266], [-1.602, 1.602, 2.266], [-4.807, 4.807, 2.266], [-4.807, 8.012, 2.266], [-8.012, 4.807, 2.266], [-1.602, 6.409, 3.399], [-4.807, 3.205, 3.399], [1.602, 6.409, 3.399], [-1.602, 3.205, 3.399], [-4.807, 6.409, 3.399], [-8.012, 3.205, 3.399], [1.602, 3.205, 3.399], [-0.003, 3.194, 4.528], [0.001, 6.406, 4.52], [-6.405, 6.404, 4.542], [-9.606, 3.193, 4.538], [-3.206, 3.217, 4.531], [-3.209, 6.421, 4.534], [-6.414, 3.211, 4.548], [0.004, 4.799, 5.647], [-3.211, 1.603, 5.64], [-6.4, 7.996, 5.683], [0.008, 1.588, 5.667], [-3.214, 4.832, 5.671], [-3.216, 8.017, 5.682], [-6.408, 4.814, 5.699], [-1.614, 1.563, 6.758], [-1.596, 4.838, 6.766], [-4.801, 1.636, 6.779], [1.599, 4.764, 6.788], [-8.018, 4.808, 6.839], [-4.801, 4.833, 6.848], [-4.81, 8.002, 6.852], [-1.604, 3.195, 7.812], [-1.59, 6.467, 7.903], [1.579, 6.343, 7.895], [-4.785, 3.215, 7.95], [-8.014, 3.205, 7.969], [1.59, 3.205, 8.001], [-4.809, 6.419, 8.052], [-3.126, 3.192, 9.003], [-0.085, 3.194, 9.016], [3.148, 6.378, 9.042], [-0.008, 6.395, 9.055], [-6.386, 3.217, 9.086], [-3.132, 6.459, 9.108], [-6.449, 6.415, 9.235], [-0.236, 1.592, 10.085], [-2.839, 1.588, 10.121], [-2.849, 4.774, 10.133], [-0.524, 4.788, 10.138], [-3.106, 8.094, 10.261], [-6.44, 8.1, 10.325], [-6.407, 4.704, 10.352], [-4.431, 5.08, 11.637], [-8.402, 4.434, 11.674], [0.03, 6.254, 11.727], [-4.136, 2.363, 11.652], [-4.79, 8.009, 11.723], [0.442, 3.76, 11.813], [-1.996, 4.462, 12.259], [2.44, 5.552, 12.341], [-6.234, 3.441, 12.427], [-1.423, 1.811, 12.5], [-6.699, 6.21, 12.529], [-2.47, 6.982, 12.555], [0.766, 2.363, 14.042], [-4.059, 3.931, 13.944], [0.222, 5.011, 14.001], [-3.546, 1.248, 14.057], [-8.33, 2.908, 13.986], [-4.596, 6.617, 14.054], [-5.9, 1.969, 14.717], [-1.158, 0.558, 14.71], [-1.626, 3.058, 14.723], [-6.492, 4.874, 14.748], [-6.952, 7.346, 14.781], [-2.237, 5.876, 14.796], [-8.637, 4.323, 16.149], [-4.374, 5.371, 16.148], [-0.094, 6.44, 16.165], [-4.813, 7.861, 16.157], [-3.766, 2.503, 16.137], [0.512, 3.578, 16.163], [-1.396, 1.803, 16.83], [-6.736, 6.083, 16.861], [-2.463, 7.156, 16.854], [2.35, 5.559, 16.918], [-6.193, 3.42, 16.904], [-1.937, 4.455, 16.922], [0.738, 2.342, 18.442], [-4.603, 6.613, 18.433], [-3.527, 1.279, 18.43], [-8.333, 2.889, 18.479], [-4.069, 3.942, 18.517], [0.207, 5.006, 18.479], [-1.704, 3.229, 19.197], [-7.05, 7.518, 19.183], [-5.969, 2.197, 19.166], [-1.08, 0.376, 19.185], [-6.43, 4.658, 19.19], [-2.164, 5.693, 19.168]]}}], "notes_on_the_results": {"notes": ["in cell 1 the two interfaces together are rich in the semiconductor's anions, as the search could choose among a face's endings and add atoms; a real contact with fewer to draw on could have another barrier", "the search could add or remove atoms at the chemical potentials given, as if from a reservoir, and the interface energy includes what that gained; had the two crystals been their only source, with pure elements left over, the same cells would give 1.32 J/m², or less if those elements reacted in turn"]}, "run_times": ["structure search with the learned potential PET-MAD (205 atoms): 2,145 s on 16 vCPUs (AMD EPYC).", "r²SCAN relaxation in our DFT code (205 atoms): 379 s on 16 vCPUs (AMD EPYC).", "r²SCAN single point in our DFT code (205 atoms): 3,816 s on 16 vCPUs (Intel Xeon)."]}